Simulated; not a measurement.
{"formula": "Bi3In5S12", "space_group": "C2/m", "property": "vacancy", "of": {"defect": "S vacancy", "site": ["S", "4i", 0.1931, 0, 0.3481], "charge": 0}, "method": {"name": "r²SCAN supercell, relaxed in a fixed cell", "program": "dft", "known_error": "In 25 pure metals the vacancy's energy was 0.3 eV from the measured one on average and up to 1.1 eV off, and five vacancies other than O's in compounds with a gap were 0.2 to 1.1 eV too low; no alloy or metallic compound was checked, and of magnetic compounds only two oxides, whose O vacancies were 0.3 and 0.9 eV too high."}, "notes": ["It is in a supercell of 120 atoms that repeats every 11.7 Å.", "In the compound the chemical potential of S is at most its element's, and wherever it is lower, the vacancy costs less by as much.", "Only the neutral defect was calculated, though in a crystal with a gap a charged one may cost less.", "An element's sites are numbered in the order in which the structure lists them.", "The values leave out spin–orbit coupling.", "The remaining notes are on the crystal's structure and ground state.", "With spin–orbit coupling a gap in r²SCAN is usually too narrow, so it needn't be nearer the real one than the gap without."], "caution": "The crystal's structure or ground state is in some doubt; see the notes after the results.", "values": {"formation_energy_with_its_atom_put_in_its_element_eV": 1.63, "the_same_with_no_atom_moved_eV": 2.1, "element_as": "orthorhombic S₈ (space group Fddd)", "change_of_net_moment_muB": 0.0}, "structure": {"cell": {"a": 33.419, "b": 3.892, "c": 14.47, "beta": 90.38}, "sites": [["Bi", "4i", 0.1345, 0, 0.4852], ["Bi", "4i", 0.3228, 0, 0.7699], ["Bi", "4i", 0.447, 0, 0.2904], ["In", "2a", 0, 0, 0], ["In", "2c", 0, 0, 0.5], ["In", "4i", 0.0698, 0, 0.2199], ["In", "4i", 0.2179, 0, 0.916], ["In", "4i", 0.3265, 0, 0.28], ["In", "4i", 0.4021, 0, 0.0059], ["S", "4i", 0.0057, 0, 0.3187], ["S", "4i", 0.0621, 0, 0.9015], ["S", "4i", 0.1144, 0, 0.6816], ["S", "4i", 0.1251, 0, 0.1029], ["S", "4i", 0.1931, 0, 0.3481], ["S", "4i", 0.2216, 0, 0.7372], ["S", "4i", 0.2277, 0, 0.0902], ["S", "4i", 0.3184, 0, 0.4591], ["S", "4i", 0.3376, 0, 0.1015], ["S", "4i", 0.397, 0, 0.6897], ["S", "4i", 0.4473, 0, 0.473], ["S", "4i", 0.4661, 0, 0.8946]], "relaxed_in": "r²SCAN", "starting_structure": "a calculated one from the Materials Project"}, "ground_state": {"method": "r²SCAN", "program": "dft", "energy_above_hull_meV_per_atom": 10, "magnetic_order": "none"}, "notes_on_the_results": {"notes": ["Of the sites that DFT relaxed, the cheapest is S5.", "Relaxing moves the nearest atoms: 3 Bi by between 0.20 Å inwards and 0.48 Å outwards. The only distance that shortens by 0.4 Å or more, to under 3.6 Å, is Bi–Bi, from 3.89 to 3.30 Å.", "The crystal's gap in r²SCAN is 1.65 eV, and the vacancy leaves 2.0 electrons in it, about 0.7 eV above the valence band.", "A learned potential (PET-OMat) gave DFT its first guesses, and found no other low minimum by pushing the atoms around this vacancy. From the undistorted crystal, DFT reached the same energy. Also relaxed: S3, 0.31 eV higher (its largest move is Bi's 0.39 Å, its tightest new contact is Bi–Bi at 3.21 Å and its highest filled level lies about 0.5 eV above the valence band); S6 from the undistorted crystal, 0.37 eV higher (its largest move is In's 0.71 Å and its tightest new contact is In–In at 2.96 Å); S10 from the undistorted crystal, 0.39 eV higher (its largest move is Bi's 0.71 Å and its tightest new contact is In–In at 2.93 Å); S4, 0.45 eV higher; S7 from its first guess, 0.63 eV higher; S7 from the undistorted crystal, 0.69 eV higher; S9 from the undistorted crystal, 0.71 eV higher; S6 from its first guess, 0.98 eV higher; S9 from its first guess, 1.42 eV higher; S10 from its first guess, 1.49 eV higher. Further sites were relaxed only with that potential, which can't rule out S8, S2, S11 and 2 more.", "The remaining notes are on the crystal's structure and ground state.", "The ground state's band edges weren't searched for again with spin–orbit coupling, so its gap with that may be too wide.", "Spin–orbit coupling narrows the gap in r²SCAN little, if at all. In our tests on such compounds of Pb, Bi or Po, that gap was typically 20 to 30% narrower than HSE06's, which may itself be too wide."]}, "run_times": {"this_property": ["The learned potential PET-OMat, relaxations of a supercell with a vacancy (119 atoms, 12 defect positions): 1.7 min on 16 vCPUs (AMD EPYC).", "r²SCAN relaxation in a fixed cell, 15 runs (4 k-points): from 5.3 min (120 atoms, 5 steps) to 34 min (119 atoms, 22 steps) on 16 vCPUs, summing to 4.4 h.", "r²SCAN single point, 37 runs: from 52 s (119 atoms, 4 k-points) to 5.6 min (119 atoms, 4 k-points, spin-polarised) on 16 vCPUs, summing to 1.8 h.", "r²SCAN single point (40 atoms, 12 k-points): 26 s on 4 vCPUs (Intel Xeon).", "Together these used 101 vCPU-hours.", "Its runs, timed or not, include those on the perfect crystal, but not any shared ones behind its element's energy."]}}